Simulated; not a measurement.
{"formula": "C24H26N4O4", "space_group": "P-1", "property": "relaxed structure and formation energy", "method": {"name": "r²SCAN+rVV10", "program": "dft", "known_error": "On molecular and organic crystals with hydrogen in our tests, none with a Hubbard U, it put 14 formation energies 0.1 eV per atom below their measured enthalpies, and made volumes 5% too small, on average. Its competing phases and elements may have used any of our builds. Put on one zero, their energies agreed within 0.13 meV per atom in nine of ten, but about one magnetic run in fifty ended in another state."}, "notes": ["The hull is built from a list of measured and predicted phases of these elements, in the same method. Most of those were relaxed by a learned potential and then loosely by DFT, which in a few left the potential's cell as it was.", "The formation energy leaves out zero-point energy, which matters with so much hydrogen.", "The cohesive energy is relative to free atoms, and not to free molecules.", "An organic compound can lie far above the hull and still keep, since its bonds change only over high barriers.", "The groups are judged by their atoms' distances, and leave out bonds to metals.", "A label such as C1 counts that element's sites, in the structure's order.", "The formation energy is relative to graphite, H₂ molecules, O₂ molecules and N₂ molecules.", "Our list of phases has no other structure of this formula, so none was compared.", "In a crystal of molecules, the gap in r²SCAN+rVV10 was typically 35 to 45% narrower than by G₀W₀ in our tests."], "structure": {"cell": {"a": 8.012, "b": 7.888, "c": 9.003, "alpha": 108.22, "beta": 103.48, "gamma": 97.28}, "sites": [["C", "2i", 0.0288, 0.2235, 0.1309], ["C", "2i", 0.0707, 0.7732, 0.3855], ["C", "2i", 0.0991, 0.1326, 0.2331], ["C", "2i", 0.1271, 0.3024, 0.6837], ["C", "2i", 0.1428, 0.3509, 0.1008], ["C", "2i", 0.1623, 0.6733, 0.4895], ["C", "2i", 0.1579, 0.8136, 0.9425], ["C", "2i", 0.2784, 0.1683, 0.3057], ["C", "2i", 0.3214, 0.388, 0.1729], ["C", "2i", 0.3577, 0.75, 0.5518], ["C", "2i", 0.3907, 0.2975, 0.2768], ["C", "2i", 0.4258, 0.9398, 0.0004], ["H", "2i", 0.0127, 0.0325, 0.2557], ["H", "2i", 0.0977, 0.9186, 0.4609], ["H", "2i", 0.0917, 0.4217, 0.021], ["H", "2i", 0.1097, 0.6855, 0.5932], ["H", "2i", 0.1292, 0.765, 0.2854], ["H", "2i", 0.1374, 0.5275, 0.4184], ["H", "2i", 0.1567, 0.4444, 0.7663], ["H", "2i", 0.188, 0.3001, 0.5867], ["H", "2i", 0.1919, 0.2251, 0.7528], ["H", "2i", 0.3292, 0.0948, 0.383], ["H", "2i", 0.3875, 0.8976, 0.621], ["H", "2i", 0.4161, 0.7259, 0.4503], ["H", "2i", 0.4097, 0.4865, 0.15], ["O", "2i", 0.2641, 0.941, 0.9131], ["O", "2i", 0.4334, 0.6591, 0.6582], ["N", "2i", 0.2484, 0.7414, 0.0379], ["N", "2i", 0.4228, 0.8238, 0.076]], "relaxed_in": "r²SCAN+rVV10", "before_relaxation": {"source": "a measured one from the Crystallography Open Database", "space_group": "P-1", "cell": {"a": 8.087, "b": 8.128, "c": 9.318, "alpha": 107.15, "beta": 105.03, "gamma": 97.99}, "sites": [["C", "2i", 0.0309, 0.2235, 0.1337], ["C", "2i", 0.0658, 0.7696, 0.3825], ["C", "2i", 0.0996, 0.1331, 0.2312], ["C", "2i", 0.1314, 0.3046, 0.6855], ["C", "2i", 0.1453, 0.3488, 0.108], ["C", "2i", 0.1588, 0.6766, 0.4872], ["C", "2i", 0.1586, 0.8142, 0.9417], ["C", "2i", 0.279, 0.1671, 0.3041], ["C", "2i", 0.324, 0.3835, 0.18], ["C", "2i", 0.3546, 0.7527, 0.5503], ["C", "2i", 0.3917, 0.2926, 0.2789], ["C", "2i", 0.4258, 0.9401, 0.0005], ["H", "2i", 0.0232, 0.0488, 0.2474], ["H", "2i", 0.0935, 0.897, 0.4449], ["H", "2i", 0.1006, 0.4174, 0.0415], ["H", "2i", 0.1155, 0.6907, 0.5767], ["H", "2i", 0.1176, 0.761, 0.2985], ["H", "2i", 0.137, 0.5482, 0.4268], ["H", "2i", 0.163, 0.427, 0.756], ["H", "2i", 0.184, 0.302, 0.599], ["H", "2i", 0.194, 0.24, 0.7459], ["H", "2i", 0.3209, 0.0977, 0.3702], ["H", "2i", 0.3835, 0.8785, 0.6102], ["H", "2i", 0.4052, 0.7301, 0.4602], ["H", "2i", 0.408, 0.466, 0.1663], ["O", "2i", 0.2633, 0.939, 0.9129], ["O", "2i", 0.43, 0.6655, 0.6557], ["N", "2i", 0.2481, 0.7457, 0.0355], ["N", "2i", 0.4254, 0.8298, 0.0748]]}}, "values": {"formation_energy_eV_per_atom": -0.137, "energy_above_hull_meV_per_atom": 222, "cohesive_energy_eV_per_atom": 4.9, "band_gap_eV": 2.6, "gap_is_direct": false, "least_direct_gap_eV": 2.62, "density_g_per_cm3": 1.41, "volume_Å3_per_atom": 8.85, "magnetic_order": "none", "covalent_groups_of_non_metals_per_formula_unit": {"C24H26N4O4": 1}, "dimensions_of_bonding": 0, "is_polar": false, "nearest_neighbours_Å": {"C–H": 1.08, "C–N": 1.3, "C–O": 1.35, "C–C": 1.38}, "neighbours": {"C1": "3 C (2 at 1.40 and 1 at 1.44 Å)", "C2 and C6": "2 H at 1.09 to 1.10 Å (107° apart) and 2 C at 1.51 to 1.52 Å (C–C–C 111 to 113°)", "C3, C5, C8 and C9": "1 H at 1.08 Å and 2 C at 1.38 to 1.40 Å (C–C–C 120 to 121°)", "C4": "3 H at 1.09 Å and 1 C at 1.52 Å", "C7 and C12": "1 N at 1.30 to 1.31 Å, 1 O at 1.35 to 1.36 Å and 1 C at 1.43 to 1.44 Å", "C10": "2 H at 1.10 Å (109° apart), 1 O at 1.44 Å and 1 C at 1.51 Å (O–C–C 108°)", "C11": "1 O at 1.35 Å and 2 C at 1.40 Å", "H1, H2, H3, H4, H5, H6, H7, H8, H9, H10, H11, H12 and H13": "1 C at 1.08 to 1.10 Å", "O1 and O2": "2 C at 1.35 to 1.44 Å (102 to 118° apart)", "N1 and N2": "1 C at 1.30 to 1.31 Å and 1 N at 1.38 Å (C–N–N 106 to 107°)"}, "lowest_mixture_of_other_formulas": [{"formula": "NH3·H2O", "space_group": "Pbca", "share_of_atoms": 0.483, "formation_energy_eV_per_atom": -0.675}, {"formula": "C", "share_of_atoms": 0.388}, {"formula": "CH4", "space_group": "I-43m", "share_of_atoms": 0.129, "formation_energy_eV_per_atom": -0.258, "structure_is_from": "the Materials Project"}], "energy_above_that_mixture_meV_per_atom": 222}, "measured": ["Measured at an unlisted temperature: a = 8.087 Å, b = 8.128 Å, c = 9.318 Å, α = 107.15°, β = 105.03° and γ = 97.99° (Qu et al., Journal of Materials Chemistry, 2012; COD 7208855). The relaxed volume is 6.6% smaller. In the measured cell, the relaxed fractional coordinates put every atom but H within 0.09 Å of its measured place, and every H within 0.26 Å. A measured place of H is often rough, above all where it was found with X-rays, which hardly see H and put it too near the atom that it is bonded to."], "notes_on_the_results": {"notes": ["DFT reaches this structure both by itself and after a learned potential has taken the relaxation's first steps. No distortion of lower symmetry was looked for, except any that an order of spins or orbitals brings, so the crystal may be unstable against one.", "Its volume ends 7% smaller than in the measured structure from which it began. The calculation leaves out thermal and zero-point expansion.", "The strongest bonds, judged by their lengths, form separate C₂₄H₂₆O₄N₄ groups, and the shortest contact between those is H–H at 2.08 Å. Between atoms other than H it is C–C at 3.19 Å.", "No moments survive from a start with parallel spins.", "The band gap is indirect, from the zone-boundary point k = (0, 0, 0.5) to the zone-boundary point k = (0.5, 0.5, −0.5). The least direct gap lies at a point near k = (−0.15, 0.17, 0.29). Here k is in the reciprocal axes of the conventional cell."]}, "run_times": {"relaxation_and_ground_state": ["The learned potential PET-MAD, first guess at the structure, which DFT may not use (58 atoms): 40 s on 4 vCPUs (AMD EPYC).", "r²SCAN+rVV10 single point, 2 runs (58 atoms, 3×3×3 k-mesh, spin-polarised): 15 to 20 s each on 16 vCPUs (AMD EPYC).", "r²SCAN+rVV10 relaxation, 5 runs (58 atoms): from 16 s (18 k-points, 7 steps) to 33 s (3×3×3 k-mesh, 13 steps) on 16 vCPUs (AMD EPYC), summing to 1.8 min.", "r²SCAN+rVV10 single point with band energies, 3 runs (58 atoms, 3×3×3 k-mesh): from 10 s (bands at 15 k-points) to 23 s (bands at 107 k-points) on 16 vCPUs (AMD EPYC), summing to 48 s.", "Together these used 53 vCPU-minutes."]}}